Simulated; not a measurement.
{"formula": "Mn2VO4", "space_group": "Cm", "property": "electric field gradients and quadrupole couplings", "method": {"name": "r²SCAN+U (U = 1.7 eV on Mn and 1 eV on V)", "program": "dft", "known_error": "In our tests on 74 crystals, none a known magnet or with a U, 83 quadrupole couplings lay typically 10% from the measured ones, but small ones can be far off, and in four salts with nearly degenerate d orbitals Fe's Mössbauer splittings were mostly 1.6 to 3 times too large."}, "notes": ["The gradients are for atoms at rest. Vzz is the tensor's principal value of largest size. A coupling is the size of eQVzz/h, for the isotope's tabulated quadrupole moment Q (Stone, IAEA, INDC(NDS)-0833, 2021). A site's number counts its element's sites in the structure's order.", "The gradients are those of the magnetic state, whose order, uneven filling of the orbitals or slight distortion can give a site a gradient or an asymmetry that the structure's symmetry forbids. Where it makes a site's atoms differ, the largest is given. An NQR line leaves out the hyperfine field of that order, which would split it.", "The remaining notes are on the crystal's structure and ground state.", "In our tests on oxides, the gap in r²SCAN with a U missed measured ones by 0.5 eV on average, and was about as often too wide as too narrow.", "r²SCAN+U can choose the wrong magnetic order, or give one to a crystal that really has none.", "With a U, an order of the d orbitals can distort a crystal far more than it really does."], "caution": "The crystal's structure or ground state is in some doubt; see the notes after the results.", "values": {"sites": {"Mn1": {"Vzz_1e21_V_per_m2": -2.47, "asymmetry": 0.05, "isotope": "55Mn", "quadrupole_coupling_size_MHz": 19.7, "highest_NQR_line_MHz": 5.91}, "Mn2": {"Vzz_1e21_V_per_m2": -2.58, "asymmetry": 0.39, "isotope": "55Mn", "quadrupole_coupling_size_MHz": 20.5, "highest_NQR_line_MHz": 5.99}, "Mn3": {"Vzz_1e21_V_per_m2": -2.73, "asymmetry": 0.45, "isotope": "55Mn", "quadrupole_coupling_size_MHz": 21.8, "highest_NQR_line_MHz": 6.31}, "V1": {"Vzz_1e21_V_per_m2": -7.01, "asymmetry": 0.3, "Vzz_axis": "towards a neighbouring O", "isotope": "51V", "quadrupole_coupling_size_MHz": 8.81, "highest_NQR_line_MHz": 1.87}, "V2": {"Vzz_1e21_V_per_m2": 1.35, "asymmetry": 0.36, "Vzz_axis": "towards a neighbouring O", "isotope": "51V", "quadrupole_coupling_size_MHz": 1.7, "highest_NQR_line_MHz": 0.36}, "O1": {"Vzz_1e21_V_per_m2": -4.63, "asymmetry": 0.0, "isotope": "17O", "quadrupole_coupling_size_MHz": 2.86, "highest_NQR_line_MHz": 0.859}, "O2": {"Vzz_1e21_V_per_m2": 2.69, "asymmetry": 0.77, "isotope": "17O", "quadrupole_coupling_size_MHz": 1.66, "highest_NQR_line_MHz": 0.458}, "O3": {"Vzz_1e21_V_per_m2": 3.16, "asymmetry": 0.25, "isotope": "17O", "quadrupole_coupling_size_MHz": 1.96, "highest_NQR_line_MHz": 0.58}, "O4": {"Vzz_1e21_V_per_m2": -3.71, "asymmetry": 0.32, "isotope": "17O", "quadrupole_coupling_size_MHz": 2.3, "highest_NQR_line_MHz": 0.676}, "O5": {"Vzz_1e21_V_per_m2": 2.94, "asymmetry": 0.75, "isotope": "17O", "quadrupole_coupling_size_MHz": 1.82, "highest_NQR_line_MHz": 0.502}, "O6": {"Vzz_1e21_V_per_m2": 2.89, "asymmetry": 0.76, "isotope": "17O", "quadrupole_coupling_size_MHz": 1.79, "highest_NQR_line_MHz": 0.492}}}, "structure": {"cell": {"a": 10.444, "b": 6.059, "c": 6.101, "beta": 125.53}, "sites": [["Mn", "2a", 0, 0, 0], ["Mn", "2a", 0.3761, 0, 0.6069], ["Mn", "4b", 0.1284, 0.246, 0.6162], ["V", "2a", 0.3771, 0, 0.1038], ["V", "2a", 0.7552, 0, 0.2241], ["O", "2a", 0.1297, 0, 0.4086], ["O", "2a", 0.1411, 0, 0.8786], ["O", "2a", 0.6267, 0, 0.3413], ["O", "2a", 0.6322, 0, 0.8341], ["O", "4b", 0.3616, 0.2263, 0.8649], ["O", "4b", 0.3897, 0.2383, 0.3535]], "relaxed_in": "r²SCAN+U (U = 1.7 eV on Mn and 1 eV on V)", "starting_structure": "a calculated one from the Materials Project"}, "ground_state": {"method": "r²SCAN+U", "program": "dft", "energy_above_hull_meV_per_atom": 75, "magnetic_order": "ferrimagnetic"}, "notes_on_the_results": {"notes": ["By Löwdin's projections, V1's d orbitals hold 3.27 electrons, and dxy + dx²−y² − (dxz + dyz)/2 − dz² is −0.61, with z along the axis of Vzz; V2's d orbitals hold 3.26 electrons, and dxy + dx²−y² − (dxz + dyz)/2 − dz² is +0.19, with z along the axis of Vzz. These counts move charge from anions to cations, so they compare only between sites with like neighbours, and to about 0.03 electron. A positive imbalance makes Vzz more positive, but uneven p orbitals, which aren't counted, often outweigh it.", "The remaining notes are on the crystal's structure and ground state.", "The crystal's relaxation began in space group R3m with 14 atoms in the primitive cell, and didn't keep that symmetry.", "Another structure of this formula, one built by analogy in space group C2/c, lies 66 meV per atom below the crystal.", "Against the structure on which the magnetic orders were first compared, the lowest one's relaxation strains the crystal by up to 1.1% and shifts atoms by up to 0.15 Å.", "The electrons with a U may settle in several states, and this is the lowest that a search found in this cell."]}, "run_times": {"this_property": ["r²SCAN+U single point with electric field gradients (14 atoms, 6×6×6 k-mesh, spin-polarised): 54 s on 16 vCPUs (Intel Xeon).", "r²SCAN+U single point (14 atoms, 6×6×6 k-mesh, spin-polarised): 71 s on 16 vCPUs (Intel Xeon).", "Together these used 33 vCPU-minutes."]}}